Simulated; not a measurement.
{"formula": "Cs3RbAu2Sb2", "space_group": "Pm", "property": "effective masses", "method": {"name": "r²SCAN+rVV10 without spin–orbit coupling or phonons, as the bare bands' conductivity masses, averaged over each edge's carriers at 300 K", "program": "The DFT code and BoltzTraP2 26.3.1", "known_error": "In our tests against HSE06 with spin–orbit coupling, r²SCAN's mean masses were 8% off for the electrons of 12 semiconductors and 13% off for the holes of nine, which were mostly too light."}, "notes": ["A carrier's mass is the harmonic mean over directions.", "The distance to the next band is the least at one k-point, among the states within 0.1 eV of the edge.", "Spin–orbit coupling on its heavy atoms can change the masses markedly.", "Coordinates of k are in the reciprocal axes of the conventional cell.", "The remaining notes are on the crystal's structure and ground state.", "Without spin–orbit coupling, a narrow gap in r²SCAN+rVV10 of a compound of Sb, Te, Hg or Tl can be too wide as well as too narrow."], "caution": "The crystal's structure or ground state is in some doubt; see the notes after the results.", "values": {"electron_mass_mₑ": 0.52, "electron_masses_by_direction_mₑ": {"along b": 0.45, "at 9° from the normal to the bc plane": 0.54, "at 9° from c": 0.57}, "electron_density_of_states_mass_mₑ": 0.5, "effective_density_of_conduction_states_at_300_K_per_cm3": 8.9e+18, "conduction_bottom_at": "zone-boundary point k = (0, 0, 0.5)", "distance_to_the_next_conduction_band_eV": 0.44, "hole_mass_mₑ": 1.7, "hole_masses_by_direction_mₑ": {"at 15° from [10−1]": 1.1, "along b": 2.1, "at 9° from [101]": 2.7}, "hole_density_of_states_mass_mₑ": 1.6, "effective_density_of_valence_states_at_300_K_per_cm3": 5.1e+19, "valence_top_at": "Γ", "distance_to_the_next_valence_band_eV": 0.69}, "structure": {"cell": {"a": 6.608, "b": 7.033, "c": 7.309, "beta": 110.34}, "sites": [["Cs", "1a", 0, 0, 0], ["Cs", "1a", 0.3536, 0, 0.6812], ["Cs", "1b", 0.0435, 0.5, 0.296], ["Rb", "1b", 0.6979, 0.5, 0.6141], ["Au", "2c", 0.5188, 0.2504, 0.1542], ["Sb", "1a", 0.7533, 0, 0.4118], ["Sb", "1b", 0.3002, 0.5, 0.8862]], "relaxed_in": "r²SCAN+rVV10", "starting_structure": "a calculated one from the Open Quantum Materials Database"}, "ground_state": {"method": "r²SCAN+rVV10", "program": "dft", "energy_above_hull_meV_per_atom": 4, "magnetic_order": "none"}, "notes_on_the_results": {"notes": ["The remaining notes are on the crystal's structure and ground state.", "The crystal's relaxation moved far from the starting structure."]}, "run_times": {"this_property": ["r²SCAN+rVV10 single point with band energies, 5 runs (8 atoms, 36 k-points): from 17 s (bands at 56 k-points) to 44 s (bands at 284 k-points) on 16 vCPUs (Intel Xeon), summing to 2.9 min.", "BoltzTraP2, band interpolation and Boltzmann transport (8 atoms, 4 bands, 566 irreducible k-points): 4 s on 4 vCPUs (AMD EPYC).", "Together these used 47 vCPU-minutes."]}}